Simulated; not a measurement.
{"formula": "SrCa2Bi2", "space_group": "P-3m1", "property": "relaxed structure and formation energy", "method": {"name": "r²SCAN+rVV10", "program": "dft", "known_error": "On compounds with a large volume per atom in our tests, it missed measured formation enthalpies by 0.06 eV per atom and volumes by 1.7% on average. Its competing phases and elements may have used one too. Put on one zero, their energies agreed within 0.13 meV per atom in nine of ten, but about one magnetic run in fifty ended in another state."}, "notes": ["A learned potential took the relaxation's first steps, and DFT finished it. No distortion of lower symmetry was looked for, except any that an order of spins or orbitals brings, so the crystal may be unstable against one.", "The values with spin–orbit coupling rest on a further run, with no atom moved. All the others leave it out. In our tests on four compounds of Pb, formation energies lay 0.12 eV per atom below measured enthalpies on average without the coupling, and 0.03 below with it.", "The hull is built from a list of measured and predicted phases of these elements, in the same method. Most of those were relaxed by a learned potential and then loosely by DFT, which in a few left the potential's cell as it was.", "Without spin–orbit coupling, which lowers free atoms of Tl, Pb, Bi and Po, the cohesive energy is too high.", "Our list of phases has no other structure of this formula, so none was compared.", "Without spin–orbit coupling, the gap in r²SCAN+rVV10 of a compound of Pb, Bi or Po can be far wider than the real one, as it is in PbTe and Bi₂Te₃.", "With spin–orbit coupling a gap in r²SCAN+rVV10 is usually too narrow, so it needn't be nearer the real one than the gap without."], "values": {"formation_energy_eV_per_atom": -1.088, "energy_above_hull_meV_per_atom": 0, "cohesive_energy_eV_per_atom": 3.38, "band_gap_eV": 1.42, "gap_is_direct": false, "least_direct_gap_eV": 1.48, "density_g_per_cm3": 5.18, "volume_Å3_per_atom": 37.57, "magnetic_order": "none", "formation_energy_with_spin_orbit_eV_per_atom": -1.065, "band_gap_with_spin_orbit_eV": 1.09, "least_direct_gap_with_spin_orbit_eV": 1.18, "dimensions_of_bonding": 3, "is_polar": false, "nearest_neighbours_Å": {"Ca–Bi": 3.15, "Sr–Bi": 3.54}, "neighbours": {"Sr": "6 Bi at 3.54 Å and 6 Ca at 4.14 Å", "Ca": "4 Bi (3 at 3.15 and 1 at 3.30 Å), 3 Ca at 3.81 Å and 3 Sr at 4.14 Å", "Bi": "4 Ca (3 at 3.15 and 1 at 3.30 Å) and 3 Sr at 3.54 Å"}, "lowest_mixture_of_other_formulas": [{"formula": "Ca3Bi2", "space_group": "Pnma", "share_of_atoms": 0.667, "formation_energy_eV_per_atom": -1.056, "structure_is_from": "our own calculations"}, {"formula": "Sr3Bi2", "space_group": "R-3", "share_of_atoms": 0.333, "formation_energy_eV_per_atom": -1.116, "structure_is_by_analogy": true}], "energy_above_that_mixture_meV_per_atom": -12}, "structure": {"cell": {"a": 5.196, "c": 8.036}, "sites": [["Sr", "1a", 0, 0, 0], ["Ca", "2d", "1/3", "2/3", 0.3542], ["Bi", "2d", "1/3", "2/3", 0.765]], "relaxed_in": "r²SCAN+rVV10", "before_relaxation": {"source": "a calculated one from the Alexandria database", "space_group": "P-3m1", "cell": {"a": 5.257, "c": 8.104}, "sites": [["Sr", "1a", 0, 0, 0], ["Ca", "2d", "1/3", "2/3", 0.3538], ["Bi", "2d", "1/3", "2/3", 0.7658]]}}, "notes_on_the_results": {"notes": ["The formation energy is relative to fcc Sr (ferromagnetic in r²SCAN+rVV10, unlike the real metal; the moments lower it by about 8 meV per atom), fcc Ca and rhombohedral Bi.", "The relaxed crystal is itself among the listed phases, one built by analogy with a form of SrMg₂Bi₂.", "No moments survive from a start with parallel spins.", "The band gap is indirect, from Γ to M. The least direct gap lies at Γ."]}, "run_times": {"relaxation_and_ground_state": ["The learned potential PET-MAD, first guess at the structure, which DFT may not use (5 atoms): 11 s on 4 vCPUs (Intel Xeon).", "r²SCAN+rVV10 single point, 2 runs (5 atoms): 3 s (36 k-points) and 6 s (75 k-points, spin-polarised) on 4 vCPUs (AMD EPYC).", "r²SCAN+rVV10 relaxation (5 atoms, 75 k-points, 6 steps): 11 s on 4 vCPUs (AMD EPYC).", "r²SCAN+rVV10 relaxation (5 atoms, 243 k-points, 3 steps): 6 s on 16 vCPUs (AMD EPYC).", "r²SCAN+rVV10 single point with band energies, 2 runs (5 atoms, 75 k-points): 4 s (bands at 22 k-points) and 6 s (bands at 63 k-points) on 4 vCPUs (AMD EPYC).", "r²SCAN+rVV10+SOC single point with band energies (5 atoms, 36 k-points, bands at 9 k-points): 6 s on 4 vCPUs (AMD EPYC).", "r²SCAN+rVV10+SOC single point with band energies (5 atoms, 36 k-points, with a search for the band edges over many further k-points): 5 s on 16 vCPUs (AMD EPYC).", "Together these used 6.1 vCPU-minutes."]}}